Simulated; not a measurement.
{"material": "amorphous SiO₂/largely crystalline HfO₂ with an oxide layer of 50% Ca and 50% Sn", "family": "dipole layers between amorphous silica and largely crystalline hafnia", "design": {"dopant": "Sn", "codopant": "Ca", "share": 50}, "added_cations_1e14_per_cm2": {"Ca": 3.63, "Sn": 3.63}, "method": "Learned potentials made this structure. NEP89 quenched the two films, and PET-MAD relaxed them, and then, with every mass set to 25 u, melted the middle of the stack at 5000 K, held it at 3200 K for 4.5 ps, cooled it to 1400 K in 9 ps and then to 100 K, and relaxed it. r²SCAN at 500 eV (PAW, Γ point, dipole correction) then relaxed it for up to 12 steps, towards 0.12 eV/Å. Atoms tagged 0 stayed where the potentials put them, and those tagged 2 moved as one body. The undoped stacks' and crystalline oxides' values were calculated beforehand in the DFT code, with the same PAW files. A threshold shift is the vacuum step of a blank, which is the same stack with a layer of HfO₂, less this stack's.", "check_against_measurements": "This method missed its check: for six elements, differences between mean shifts were 0.32 V off, where 0.25 was allowed and predicting no change gives 0.44. That supports a large change's direction, and not its size. The other quantities are unchecked. No measured shift was compared for Ca. No measured shift was compared for Sn.", "limits": "There is no silicon channel, gate metal or fixed charge, and the layer was put at the interface by hand. The potentials have no explicit long-range electrostatics. PET-MAD's energies favour large dipoles more than r²SCAN's do, so it probably exaggerates differences between layers. The slab's free faces can set its gap. The melt's height is fixed by an assumed volume for each oxide, which the added thickness mostly repeats.", "note": "This is one small glass. Its step scatters from glass to glass by 0.6 to 1.2 V, depending on the layer, so only the mean of many is a prediction. A state's shares are as the DFT code divides it among the atoms, and another division would give other shares.", "zero_of_the_shifts": "The blank only adds HfO₂ to HfO₂, which should shift nothing, yet its vacuum step lies 0.26 ± 0.05 V from that of the stack with no layer, for an unknown cause. So the zero of these shifts is unsure by about that much, and those from the blank were mostly more negative than the measured ones.", "threshold_shift_of_all_cells_V": {"mean": -0.522, "standard_error": 0.074, "cells": 123, "mean_from_the_stack_with_no_layer": -0.273}, "r2SCAN": {"vacuum_step_hafnia_less_silica_eV": 0.334, "slab_gap_eV": 2.304, "highest_filled_state_shares": {"O": 0.95, "Si": 0.0, "Hf": 0.05, "Sn": 0.0, "Ca": 0.0}, "lowest_empty_state_shares": {"O": 0.57, "Si": 0.0, "Hf": 0.08, "Sn": 0.33, "Ca": 0.02}, "threshold_shift_V": -1.218, "largest_force_left_eV_per_angstrom": 0.11, "dopants": {"Ca": {"effective_coordination_number": 4.43, "oxygen_bond_angstrom": 2.307, "share_of_its_oxygens_on_Si": 0.39, "share_of_its_oxygens_on_Hf": 0.56}, "Sn": {"effective_coordination_number": 4.85, "oxygen_bond_angstrom": 2.028, "share_of_its_oxygens_on_Si": 0.06, "share_of_its_oxygens_on_Hf": 0.75}}, "Si_O_Si_bridges": 45, "oxygens_on_one_Si": 6, "O_O_bonds": 0}, "structure_from_the_learned_potentials": {"cell_angstrom": [10.5, 10.5, 29.0], "elements": "O Si O O O O Si O O O Si O O Si O O Si Si Si O O Si O O O Si Si O Si O O O Si O O Si Si O O Si O Si O Si O O O O Si Si O O Si O O Si O O Si O O O O O O O Si O O O Si O O O Hf O O O O O Hf O O Hf O O Hf O O O Hf O O O Hf O O O Hf O Hf O O O O O O O O O O O Hf O O Hf Hf Hf O O Hf O O Hf Hf Hf Hf Hf Hf Hf O O O Hf Hf Hf O O O O O O Hf O O Sn O Sn O Ca Ca Sn O Ca Sn O O O Ca O O O O O", "tags": "01001000101100110111010010110011010010011000100000010010000101110110111111221222111211221221211221211122211212222211212222212122211111112111121211111111111111111111", "positions_angstrom": [[7.891, 5.193, 6.41], [8.408, 2.389, 11.443], [6.822, 0.282, 8.14], [1.609, 0.13, 8.09], [2.114, 1.519, 10.196], [0.536, 1.276, 5.969], [8.693, 3.921, 7.074], [8.406, 7.182, 8.111], [3.423, 9.14, 11.883], [0.491, 7.145, 8.004], [8.387, 4.956, 10.024], [7.863, 1.93, 9.961], [2.058, 3.404, 5.46], [9.74, 7.282, 9.05], [9.574, 6.102, 10.193], [7.108, 8.865, 9.957], [4.563, 2.6, 8.349], [1.95, 8.788, 11.213], [2.978, 4.896, 11.566], [6.885, 5.523, 10.102], [5.439, 8.671, 7.843], [10.25, 0.558, 10.936], [3.94, 5.146, 5.321], [1.858, 6.798, 5.731], [2.562, 5.454, 10.056], [4.308, 0.776, 6.02], [5.604, 6.06, 10.968], [1.019, 10.13, 11.203], [6.03, 9.64, 8.994], [7.02, 7.79, 5.937], [5.862, 9.636, 12.696], [4.107, 1.13, 12.014], [7.302, 1.797, 8.406], [9.704, 8.601, 9.926], [4.41, 7.724, 5.576], [0.564, 7.515, 6.407], [8.404, 8.897, 10.917], [9.622, 7.086, 5.779], [4.414, 2.258, 5.271], [3.326, 2.12, 11.033], [10.034, 1.973, 11.76], [1.221, 1.483, 8.893], [6.127, 2.892, 8.446], [3.434, 6.524, 6.057], [4.612, 4.897, 11.546], [3.928, 3.719, 7.394], [5.436, 10.142, 5.663], [4.317, 1.161, 7.612], [8.194, 6.815, 6.531], [3.628, 3.622, 5.805], [8.135, 2.38, 7.122], [2.205, 5.562, 12.766], [0.884, 2.815, 6.389], [3.536, 6.479, 7.667], [10.235, 1.138, 9.402], [1.424, 10.497, 6.468], [8.848, 4.271, 8.635], [2.868, 0.084, 5.732], [5.616, 8.594, 6.226], [8.577, 4.017, 11.323], [0.703, 9.109, 6.15], [5.998, 6.865, 12.273], [2.6, 3.302, 11.86], [4.995, 10.225, 10.086], [10.112, 3.799, 6.301], [4.2, 2.776, 9.883], [3.236, 6.748, 9.278], [1.507, 2.741, 7.906], [4.707, 6.954, 9.946], [8.394, 7.952, 12.207], [4.712, 10.133, 11.708], [2.333, 8.057, 9.773], [6.717, 6.172, 20.057], [9.927, 4.706, 13.958], [10.027, 0.8, 22.199], [8.279, 10.184, 21.912], [9.918, 1.105, 19.938], [6.527, 9.862, 23.724], [8.278, 7.46, 21.72], [8.274, 2.21, 21.713], [8.494, 4.9, 15.252], [4.374, 1.776, 17.517], [9.22, 4.957, 17.046], [4.776, 8.714, 23.301], [5.265, 5.468, 18.241], [0.067, 8.9, 16.279], [1.276, 8.716, 23.305], [1.275, 4.937, 21.915], [2.988, 6.532, 20.077], [4.776, 10.184, 21.91], [8.276, 3.461, 23.299], [6.948, 3.01, 18.173], [8.277, 4.935, 21.913], [1.604, 3.657, 18.158], [7.329, 5.114, 18.345], [3.027, 2.169, 23.669], [3.031, 7.42, 23.677], [7.823, 9.548, 14.856], [6.526, 6.049, 22.204], [9.925, 1.03, 14.583], [8.216, 2.088, 19.646], [8.207, 6.958, 14.917], [4.774, 4.936, 21.914], [6.523, 7.421, 23.672], [6.525, 2.169, 23.667], [10.202, 8.934, 19.753], [6.117, 1.175, 15.428], [4.772, 7.461, 21.717], [2.809, 0.646, 20.06], [4.774, 2.21, 21.713], [10.023, 2.168, 23.672], [1.276, 10.185, 21.912], [3.026, 0.8, 22.198], [1.273, 7.463, 21.722], [1.302, 0.928, 17.455], [8.028, 8.424, 19.51], [8.278, 8.713, 23.303], [8.646, 8.492, 16.405], [3.025, 9.862, 23.725], [1.273, 2.212, 21.715], [4.775, 3.461, 23.299], [10.028, 9.86, 23.728], [10.024, 7.418, 23.681], [1.158, 7.499, 19.689], [10.026, 6.051, 22.207], [2.151, 7.919, 16.745], [1.274, 3.463, 23.301], [6.528, 0.798, 22.197], [3.025, 6.051, 22.206], [4.658, 5.995, 16.298], [8.084, 7.118, 17.964], [8.912, 3.98, 19.352], [5.363, 7.272, 14.883], [5.893, 2.829, 16.452], [4.86, 7.044, 19.473], [1.106, 0.132, 19.291], [6.525, 4.609, 23.727], [6.024, 8.711, 19.47], [2.064, 8.958, 18.568], [6.722, 0.915, 20.096], [2.392, 9.33, 15.284], [10.025, 4.608, 23.729], [6.794, 8.044, 13.673], [3.024, 4.609, 23.728], [4.128, 3.946, 16.065], [0.091, 4.828, 18.491], [4.046, 7.557, 17.57], [0.956, 0.203, 15.57], [6.593, 4.986, 16.266], [3.194, 7.502, 13.642], [10.252, 6.428, 12.567], [7.868, 1.115, 14.501], [2.791, 6.447, 15.59], [0.845, 3.094, 13.515], [2.703, 2.614, 16.899], [1.002, 6.581, 17.838], [7.535, 1.92, 12.688], [8.845, 10.383, 11.367], [4.832, 0.258, 19.173], [1.276, 7.908, 12.329], [10.231, 6.09, 20.035], [7.839, 3.001, 15.307], [8.219, 9.67, 17.948], [1.961, 1.979, 15.144]]}, "structure_after_r2SCAN": {"cell_angstrom": [10.5, 10.5, 29.0], "elements": "O Si O O O O Si O O O Si O O Si O O Si Si Si O O Si O O O Si Si O Si O O O Si O O Si Si O O Si O Si O Si O O O O Si Si O O Si O O Si O O Si O O O O O O O Si O O O Si O O O Hf O O O O O Hf O O Hf O O Hf O O O Hf O O O Hf O O O Hf O Hf O O O O O O O O O O O Hf O O Hf Hf Hf O O Hf O O Hf Hf Hf Hf Hf Hf Hf O O O Hf Hf Hf O O O O O O Hf O O Sn O Sn O Ca Ca Sn O Ca Sn O O O Ca O O O O O", "tags": "01001000101100110111010010110011010010011000100000010010000101110110111111221222111211221221211221211122211212222211212222212122211111112111121211111111111111111111", "positions_angstrom": [[7.891, 5.193, 6.41], [8.344, 2.418, 11.438], [6.822, 0.282, 8.14], [1.609, 0.13, 8.09], [2.108, 1.554, 10.194], [0.536, 1.276, 5.969], [8.693, 3.921, 7.074], [8.406, 7.182, 8.111], [3.367, 9.256, 11.811], [0.491, 7.145, 8.004], [8.358, 4.972, 10.01], [7.848, 1.943, 9.949], [2.058, 3.404, 5.46], [9.74, 7.282, 9.05], [9.552, 6.112, 10.192], [7.088, 8.859, 9.952], [4.563, 2.6, 8.349], [1.928, 8.865, 11.106], [2.95, 4.992, 11.594], [6.855, 5.541, 10.069], [5.439, 8.671, 7.843], [10.202, 0.62, 10.907], [3.94, 5.146, 5.321], [1.858, 6.798, 5.731], [2.538, 5.555, 10.081], [4.308, 0.776, 6.02], [5.605, 6.106, 10.976], [0.968, 10.184, 11.147], [6.03, 9.64, 8.994], [7.02, 7.79, 5.937], [5.813, 9.737, 12.614], [4.092, 1.231, 11.986], [7.302, 1.797, 8.406], [9.687, 8.617, 9.898], [4.41, 7.724, 5.576], [0.564, 7.515, 6.407], [8.392, 8.933, 10.894], [9.622, 7.086, 5.779], [4.414, 2.258, 5.271], [3.29, 2.221, 11.024], [9.974, 2.016, 11.748], [1.221, 1.483, 8.893], [6.127, 2.892, 8.446], [3.434, 6.524, 6.057], [4.585, 4.97, 11.564], [3.928, 3.719, 7.394], [5.436, 10.142, 5.663], [4.317, 1.161, 7.612], [8.194, 6.815, 6.531], [3.628, 3.622, 5.805], [8.135, 2.38, 7.122], [2.177, 5.635, 12.809], [0.884, 2.815, 6.389], [3.536, 6.479, 7.667], [10.218, 1.189, 9.37], [1.424, 10.497, 6.468], [8.848, 4.271, 8.635], [2.868, 0.084, 5.732], [5.616, 8.594, 6.226], [8.525, 4.038, 11.31], [0.703, 9.109, 6.15], [6.068, 6.894, 12.263], [2.545, 3.398, 11.829], [4.98, 10.286, 10.034], [10.112, 3.799, 6.301], [4.172, 2.846, 9.864], [3.243, 6.803, 9.269], [1.507, 2.741, 7.906], [4.704, 7.007, 9.956], [8.385, 8.041, 12.206], [4.663, 10.235, 11.647], [2.361, 8.152, 9.675], [6.581, 6.685, 19.966], [9.761, 4.894, 13.923], [9.81, 1.318, 22.137], [8.063, 10.702, 21.85], [9.717, 1.554, 19.88], [6.311, 10.38, 23.662], [8.061, 7.978, 21.658], [8.058, 2.729, 21.651], [8.305, 5.153, 15.188], [4.159, 2.134, 17.469], [9.064, 5.167, 16.951], [4.56, 9.233, 23.239], [5.065, 5.831, 18.237], [-0.082, 9.256, 16.253], [1.059, 9.234, 23.243], [1.059, 5.456, 21.853], [2.778, 6.99, 20.012], [4.559, 10.703, 21.848], [8.059, 3.98, 23.237], [6.764, 3.382, 18.085], [8.06, 5.454, 21.851], [1.386, 4.094, 18.076], [7.125, 5.49, 18.275], [2.811, 2.687, 23.606], [2.814, 7.938, 23.615], [7.677, 9.773, 14.784], [6.31, 6.567, 22.142], [9.72, 1.386, 14.666], [8.017, 2.523, 19.609], [8.086, 7.194, 14.889], [4.558, 5.455, 21.852], [6.306, 7.939, 23.61], [6.309, 2.688, 23.605], [9.986, 9.343, 19.708], [6.01, 1.367, 15.594], [4.556, 7.98, 21.655], [2.6, 1.106, 19.998], [4.558, 2.729, 21.651], [9.806, 2.686, 23.61], [1.059, 10.704, 21.85], [2.809, 1.318, 22.136], [1.056, 7.982, 21.66], [1.083, 1.336, 17.435], [7.814, 8.687, 19.471], [8.061, 9.232, 23.241], [8.508, 8.791, 16.382], [2.808, 10.38, 23.663], [1.056, 2.731, 21.653], [4.558, 3.98, 23.237], [9.811, 10.379, 23.666], [9.807, 7.937, 23.619], [0.943, 7.93, 19.633], [9.809, 6.57, 22.145], [1.983, 8.295, 16.708], [1.058, 3.982, 23.239], [6.312, 1.316, 22.135], [2.808, 6.57, 22.144], [4.464, 6.308, 16.288], [7.962, 7.392, 17.867], [8.687, 4.435, 19.32], [5.189, 7.501, 14.785], [5.691, 3.144, 16.412], [4.655, 7.462, 19.41], [0.896, 0.541, 19.288], [6.309, 5.128, 23.664], [5.844, 9.109, 19.374], [1.864, 9.371, 18.513], [6.499, 1.397, 20.035], [2.208, 9.671, 15.215], [9.809, 5.127, 23.667], [6.713, 8.192, 13.651], [2.808, 5.128, 23.666], [3.917, 4.291, 16.05], [-0.125, 5.251, 18.452], [3.883, 7.935, 17.504], [0.787, 0.548, 15.581], [6.402, 5.324, 16.235], [3.053, 7.707, 13.628], [10.164, 6.572, 12.566], [7.677, 1.343, 14.534], [2.596, 6.789, 15.579], [0.718, 3.322, 13.483], [2.482, 2.974, 16.896], [0.771, 6.984, 17.776], [7.423, 1.938, 12.633], [8.806, 10.429, 11.308], [4.632, 0.652, 19.158], [1.262, 7.934, 12.179], [9.983, 6.555, 19.966], [7.48, 3.323, 15.098], [8.034, 9.94, 17.872], [1.815, 2.29, 15.124]]}, "run_times": ["melt and quench of 2 cells with the learned potential PET-MAD, 64 runs (164 atoms): 2,916 to 5,098 s each on 4 vCPUs (AMD EPYC, Intel Xeon).", "r²SCAN relaxation, 128 runs (164 atoms): 119 to 1,020 s each on 16 vCPUs (AMD EPYC, Intel Xeon).", "HSE06 single point, 2 runs (164 atoms): 821 to 843 s each on 16 vCPUs (Intel Xeon)."]}